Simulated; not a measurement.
{"property": "formation energy and charge levels of a defect in a 2D semiconductor or insulator", "host": "monolayer GeS (puckered)", "formula": "GeS", "defect": "a vacancy on a site of Ge beside a vacancy on a site of S across the layer", "symbol": "v_Ge–v_S(across)", "series": ["Atoms on a site of Ge, beside a vacancy on a site of S across the layer, in monolayer GeS, with what is put in changing", "Monolayers with a vacancy on the site of a cation beside a vacancy on the site of an anion across the layer, with the host changing"], "method": "Plane-wave PAW DFT in our DFT code, on a free-standing monolayer that repeats only in its plane, with no symmetry and no vibrations. r²SCAN+rVV10 made 81 rough relaxations in a cell of 48 sites at one k-point, from different sites, remade bonds, random moves and net spins, and from the lowest neutral shapes among 120 relaxations in a learned potential. The search had no starts from the learned potential PET-MAD. In 3,051 other cases its starts gave a neutral form over 0.1 eV (4% of a typical gap) below the other first starts' in 1.0%, and such a form of another defect in 2.4%. That test covered only neutral states. r²SCAN+rVV10 relaxed the lowest few at each charge in the main cell of 100 sites at Γ, and HSE06, which has no dispersion here, relaxed the lowest few of those, and each charge's shape at the next. r²SCAN+rVV10 also tried HSE06's lowest. rev-vdW-DF2 relaxed only r²SCAN+rVV10's lowest, or failing that HSE06's. Each of these three functionals has its own lattice, which is held. Forces were brought under 0.025 eV/Å. The charges from −2 to +2 were tried. The screened hybrid is a single point on HSE06's structure. It is r²SCAN with a share of exact exchange that follows the sheet's calculated screening, from 12% at short range to 100% at long range. Spin–orbit coupling is only in the values that name it, which are single points with any moment along the normal. Each listed charge's lowest state in the main cell was tested by our DFT code's search for lower electronic states. A charged cell is corrected to a lone defect by our own form of the dielectric-slab correction (after Komsa and others, Phys. Rev. X 4, 031044), with r²SCAN+rVV10's static polarisabilities and the far atoms' potentials.", "lab_check_and_known_error": "This kind missed its lab check for levels, sites and ionisation energies, and passed it for the type of doping. The levels were measured by tunnelling in Mo and W dichalcogenides on substrates, while these sheets are free, and are themselves uncertain by 0.1 to 0.35 eV. With spin–orbit shifts added, HSE06's one-electron levels missed 21 measured depths by 0.30 eV on average (14% of the gap, against a mark of 10%), mostly by being shallower, and ordered 87% of clearly different pairs rightly. Its charge transition levels missed 12 by 0.29 eV (15%), the screened hybrid's by 0.27 (14%), and both ordered only 55% rightly. HSE06 had the measured type of doping in 24 of 26 cases, and the site, shape or spin in 10 of 14, some of them measured on thicker crystals, and two hosts' ionisation energies missed by 3% on average. Before doubtful measurements were set aside those were 25 of 29, 10 of 15 and, for three hosts, 6%. No formation energy was checked against a measurement. In r²SCAN+rVV10, and mostly in Mo and W dichalcogenides, a cell about twice as large moved formation energies and levels by 0.02 eV on average (under 1% of the mean energy or gap), though a shallow carrier's can move by 0.2. In that functional VASP repeated 49 formation energies to 0.02 eV on average (0.7% of their mean size), and 99 levels to under 0.01 eV (0.3% of the gap). In 59 cases from across this kind, a search with three times the starts found an HSE06 state that was over 0.1 eV lower (4% of a typical gap) at 10 of 195 charges, by up to 0.85 eV, though at none in a Mo or W dichalcogenide.", "definitions": "A defect counts as named while its guests stay near their sites and no other atom leaves its own by most of a bond. Other defects of the same atoms, such as swaps, weren't searched in full. Charge transition levels are thermodynamic, between the lowest shapes and spins found at each charge, and include the weakly screened energy of charging a sheet in vacuum. Of the band gaps, only the screened hybrid's and G₀W₀'s have that energy too, so a level just beyond another method's edge (a negative depth) can be inside a free sheet's gap. The screened hybrid's depths can be a few tenths of an eV too large, as its gap is mostly wider than G₀W₀'s and lacks spin–orbit coupling. A substrate or a dielectric would narrow the gap, and make donors and acceptors shallower. A carrier spreads over the cell if its mean weight on the outer half of the atoms is over 60% of that on all. A charge that is only such a carrier isn't counted, and a method that doesn't hold a charge has no value for its levels. A defect that is positive at mid-gap acts as a donor, and one that is negative as an acceptor, while a neutral one may still be a deep trap. There two charges are given where a level lies within 0.1 eV, and a neutral defect's spread carrier counts as given up. The screening length is 2π times the in-plane polarisability. One-electron levels are Kohn–Sham eigenvalues above that method's valence band, aligned by the far atoms with no charge correction. They're among the ten bands on either side of the last filled one, less those that spread over the cell. Without spin or spin–orbit coupling each holds two electrons. HSE06's solid reservoirs have r²SCAN+rVV10's cells, which are scaled to its own minimum unless they hold layers, chains or molecules. In a limit that is rich in one of the host's elements, the monolayer sets the other's, and no further compound is considered. A method in which the monolayer is unstable against its elements has no such limits. Heights count from the bent sheet, and nearest atoms are in Å from the defect's middle, with z along the normal. Moments are Hirshfeld's. A small v is a vacancy.", "notes": ["v_Ge–v_S(across)(+2) fits the model of its charge poorly, so its correction is less sure.", "v_Ge–v_S(across)(-2) fits the model of its charge poorly, so its correction is less sure.", "In the screened hybrid the charge -2 is stable over less than 0.15 eV, which is within the method's error."], "host_values": {"lattice_constants_Å": {"HSE06": [3.543, 4.653], "r²SCAN+rVV10": [3.533, 4.606], "rev-vdW-DF2": [3.67, 4.376]}, "bonds_in_HSE06_Å": {"Ge–S": [2.4, 2.41]}, "band_gap_eV": {"HSE06": 2.46, "screened hybrid": 3.46, "r²SCAN+rVV10": 1.98, "rev-vdW-DF2": 1.65, "r²SCAN+rVV10 with spin–orbit coupling": 1.96, "G₀W₀ from r²SCAN, on HSE06's structure": 3.44}, "valence_band_from_the_vacuum_eV": {"HSE06": -5.59, "screened hybrid": -6.14, "r²SCAN+rVV10": -5.34, "rev-vdW-DF2": -5.16, "r²SCAN+rVV10 with spin–orbit coupling": -5.34}, "static_screening_length_in_r²SCAN+rVV10_Å": 34.8, "carriers_trapped_by_the_perfect_sheet": {"about": "In the same cells and methods, the sheet with no defect was searched for a pair of holes or of electrons that traps itself, from joined atoms and broken bonds, and in HSE06 for a single carrier, from a few distortions. A positive depth means that they are lower trapped than in the band, and a negative one that the state is metastable. No barrier to trapping was calculated, and none of this was checked against a measurement.", "states": [{"carriers": "an electron", "structure_in_HSE06": "No bond is made or broken. The sheet bends by 0.1 Å across the cell. The largest moment is 0.28 μB, on Ge.", "transition": "(0/-1)", "below_the_conduction_band_eV": {"HSE06": -0.33, "screened hybrid": 0.19}}, {"carriers": "two electrons", "structure_in_HSE06": "One S lies 0.87 Å outwards and 0.64 Å sideways from a site of S, with 2 Ge at 2.31 Å. From it, that site's other neighbours are 1 Ge at 3.06 Å. Of the host's atoms, these have drawn apart: Ge–S from 2.41 to 3.12 Å and Ge–S from 2.41 to 3.13 Å. The sheet bends by 0.4 Å across the cell.", "transition": "(0/-2)", "below_the_conduction_band_eV": {"HSE06": -0.29, "screened hybrid": 0.2, "r²SCAN+rVV10": -0.5}}, {"carriers": "a hole", "structure_in_HSE06": "No bond is made or broken. The sheet bends by 0.2 Å across the cell. The largest moment is 0.40 μB, on Ge.", "transition": "(+1/0)", "above_the_valence_band_eV": {"HSE06": -0.45, "screened hybrid": 0.01}}, {"carriers": "two holes", "structure_in_HSE06": "One S lies 0.40 Å outwards and 1.13 Å sideways from a site of S, with 3 Ge at 2.27, 2.50 and 2.58 Å. From it, that site's other neighbours are 1 Ge at 4.03 Å. The sheet bends by 0.5 Å across the cell.", "transition": "(+2/0)", "above_the_valence_band_eV": {"HSE06": -0.61, "screened hybrid": -0.24, "r²SCAN+rVV10": -0.97}}]}, "formation_energy_eV_per_formula_unit": {"HSE06": -0.44, "r²SCAN+rVV10": -0.32, "rev-vdW-DF2": -0.46}}, "formation_energy_when_neutral_eV": {"from diamond-structure Ge and α-S": {"HSE06": 1.67, "r²SCAN+rVV10": 1.8, "rev-vdW-DF2": 1.68}, "Ge-rich": {"HSE06": 1.23, "r²SCAN+rVV10": 1.47, "rev-vdW-DF2": 1.22}, "S-rich": {"HSE06": 1.23, "r²SCAN+rVV10": 1.47, "rev-vdW-DF2": 1.22}}, "energy_to_part_it_into_its_two_neutral_defects_eV": {"HSE06": 1.29, "r²SCAN+rVV10": 1.31, "rev-vdW-DF2": 1.51}, "charge_with_the_Fermi_level_at_mid_gap": {"HSE06": "0", "screened hybrid": "0", "r²SCAN+rVV10": "0", "rev-vdW-DF2": "0"}, "charges_stable_within_the_gap": {"HSE06": [0, -1], "screened hybrid": [1, 0, -1, -2]}, "charge_transition_levels": [{"transition": "(+2/+1)", "from_the_vacuum_eV": {"HSE06": -6.31, "screened hybrid": -6.54, "r²SCAN+rVV10": -6.44, "r²SCAN+rVV10 with spin–orbit coupling": -6.44}, "above_the_valence_band_eV": {"HSE06": -0.72, "screened hybrid": -0.4, "r²SCAN+rVV10": -1.11, "r²SCAN+rVV10 with spin–orbit coupling": -1.11}, "below_the_conduction_band_eV": {"HSE06": 3.18, "screened hybrid": 3.86, "r²SCAN+rVV10": 3.09, "r²SCAN+rVV10 with spin–orbit coupling": 3.06}, "notes_on_the_results": {"caution": ["In HSE06 and the screened hybrid the perfect sheet's own level for trapped holes is deeper than this one or within 0.2 eV of it, so in this step the defect holds them little better, if at all."]}}, {"transition": "(+1/0)", "from_the_vacuum_eV": {"HSE06": -5.78, "screened hybrid": -5.83, "r²SCAN+rVV10": -5.71, "r²SCAN+rVV10 with spin–orbit coupling": -5.71}, "above_the_valence_band_eV": {"HSE06": -0.18, "screened hybrid": 0.31, "r²SCAN+rVV10": -0.37, "r²SCAN+rVV10 with spin–orbit coupling": -0.37}, "below_the_conduction_band_eV": {"HSE06": 2.64, "screened hybrid": 3.15, "r²SCAN+rVV10": 2.35, "r²SCAN+rVV10 with spin–orbit coupling": 2.33}}, {"transition": "(0/-1)", "from_the_vacuum_eV": {"HSE06": -3.55, "screened hybrid": -3.67, "r²SCAN+rVV10": -3.65, "rev-vdW-DF2": -3.56, "r²SCAN+rVV10 with spin–orbit coupling": -3.65}, "above_the_valence_band_eV": {"HSE06": 2.04, "screened hybrid": 2.48, "r²SCAN+rVV10": 1.68, "rev-vdW-DF2": 1.59, "r²SCAN+rVV10 with spin–orbit coupling": 1.68}, "below_the_conduction_band_eV": {"HSE06": 0.42, "screened hybrid": 0.98, "r²SCAN+rVV10": 0.3, "rev-vdW-DF2": 0.06, "r²SCAN+rVV10 with spin–orbit coupling": 0.27}}, {"transition": "(-1/-2)", "from_the_vacuum_eV": {"HSE06": -2.9, "screened hybrid": -2.94, "r²SCAN+rVV10": -2.94, "rev-vdW-DF2": -2.91, "r²SCAN+rVV10 with spin–orbit coupling": -2.94}, "above_the_valence_band_eV": {"HSE06": 2.69, "screened hybrid": 3.2, "r²SCAN+rVV10": 2.4, "rev-vdW-DF2": 2.24, "r²SCAN+rVV10 with spin–orbit coupling": 2.39}, "below_the_conduction_band_eV": {"HSE06": -0.23, "screened hybrid": 0.26, "r²SCAN+rVV10": -0.42, "rev-vdW-DF2": -0.59, "r²SCAN+rVV10 with spin–orbit coupling": -0.44}, "notes_on_the_results": {"caution": ["In HSE06 and the screened hybrid the perfect sheet's own level for trapped electrons is deeper than this one or within 0.2 eV of it, so in this step the defect holds them little better, if at all."]}}], "agreement_of_the_methods": "HSE06, r²SCAN+rVV10 and rev-vdW-DF2 agree on the sign of the formation energy from the elements, and span 0.13 eV, or 7% of the largest. HSE06, screened hybrid, r²SCAN+rVV10 and rev-vdW-DF2 agree on its charge at mid-gap. From the vacuum, the 3 functionals' (+2/+1) levels span 0.23 eV, or 9% of HSE06's gap. From the vacuum, the 3 functionals' (+1/0) levels span 0.12 eV, or 5% of HSE06's gap. From the vacuum, the 4 functionals' (0/-1) levels span 0.12 eV, or 5% of HSE06's gap. From the vacuum, the 4 functionals' (-1/-2) levels span 0.04 eV, or 2% of HSE06's gap.", "states": [{"charge": 2, "method": "HSE06", "net_spin_μB": 0, "structure": "One Ge lies 0.09 Å from the sheet's middle plane, in a hollow, with 3 S at 2.27 (×2) and 2.29 Å and 1 Ge at 2.66 Å. One Ge lies 0.09 Å from the sheet's middle plane, in a hollow, with 3 S at 2.27 (×2) and 2.29 Å and 1 Ge at 2.66 Å. A site of Ge is empty, and around it S–S is 3.32 Å, against 3.54 Å in the perfect sheet. A site of S is empty. A site of Ge is empty, and around it S–S is 3.57 Å, against 3.54 Å in the perfect sheet. A site of Ge is empty, and around it S–S is 3.57 Å, against 3.54 Å in the perfect sheet. The sheet bends by 0.3 Å across the cell.", "Bader_charges_e": ["Ge +1.07", "Ge +1.07"], "one_electron_levels_in_the_gap_eV": {"HSE06": ["1.01: empty, 51% on S, 49% on Ge", "1.97: empty, 66% on Ge, 34% on S", "2.21: empty, 64% on Ge, 35% on S"], "r²SCAN+rVV10 with spin–orbit coupling": ["0.29 (×2): empty", "1.48 (×2): empty", "1.71 (×2): empty"]}, "charge_correction_eV": 2.53, "nearest_atoms": ["Ge -1.33 -0.10 0.07", "Ge 1.33 -0.11 0.07", "S -1.66 -2.14 1.06", "S 1.66 -2.14 1.06", "S -3.31 -0.33 -1.03", "S 3.31 -0.33 -1.03", "S -1.72 1.58 1.53", "S 1.72 1.58 1.53", "Ge 3.85 -1.07 1.31", "Ge -3.85 -1.07 1.31", "Ge -1.72 -3.41 -1.20", "Ge 1.72 -3.41 -1.20", "S 0.00 3.83 -0.71", "S 3.47 3.97 -0.88", "S -3.47 3.97 -0.88", "Ge 5.25 1.40 -1.28", "Ge -5.25 1.40 -1.28"]}, {"charge": 1, "method": "HSE06", "net_spin_μB": 1, "structure": "One Ge lies 0.84 Å inwards and 1.20 Å sideways from a site of Ge, with 3 S at 2.34 (×2) and 2.38 Å. One Ge lies 0.83 Å inwards and 1.19 Å sideways from a site of Ge, with 3 S at 2.34 (×2) and 2.38 Å. A site of Ge is empty, and around it S–S is 3.39 Å, against 3.54 Å in the perfect sheet. A site of S is empty. The sheet bends by 0.2 Å across the cell.", "largest_moments_μB": ["Ge 0.20", "Ge 0.19", "S 0.11", "S 0.11", "S 0.07", "S 0.07", "S 0.06"], "Bader_charges_e": ["Ge +0.95", "Ge +0.95"], "one_electron_levels_in_the_gap_eV": {"HSE06": ["2.28: up, empty, 65% on Ge, 35% on S", "0.63: down, empty, 53% on S, 47% on Ge", "2.37: down, empty, 64% on Ge, 36% on S"], "r²SCAN+rVV10 with spin–orbit coupling": ["0.20: empty", "1.81: empty", "1.89: empty"]}, "charge_correction_eV": 0.63, "nearest_atoms": ["Ge -1.48 -0.12 -0.41", "Ge 1.48 -0.12 -0.43", "S -1.70 -2.15 0.79", "S 1.70 -2.15 0.78", "S -1.77 1.50 1.25", "S 1.77 1.50 1.24", "S -3.71 -0.49 -1.06", "S 3.71 -0.50 -1.07", "Ge -3.84 -1.16 1.28", "Ge 3.84 -1.16 1.27", "S 0.00 3.84 -0.86", "Ge -1.77 -3.43 -1.36", "Ge 1.77 -3.43 -1.37", "S 3.51 3.97 -0.95", "S -3.51 3.97 -0.94", "Ge -5.37 1.27 -1.33", "Ge 5.37 1.27 -1.33"], "next_states_found": [{"higher_by_eV": {"HSE06": 0.08}, "net_spin_μB": 1, "structure": "One Ge lies 0.83 Å inwards and 1.13 Å sideways from a site of Ge, with 3 S at 2.37, 2.40 and 2.43 Å. A site of Ge is empty, and around it S–S is 3.52 Å, against 3.54 Å in the perfect sheet. A site of S is empty. The sheet bends by 0.2 Å across the cell."}]}, {"charge": 0, "method": "HSE06", "net_spin_μB": 0, "structure": "One S lies 0.68 Å inwards and 0.88 Å sideways from a site of S, with 3 Ge at 2.42 (×2) and 2.47 Å. One Ge lies 0.23 Å inwards and 1.06 Å sideways from a site of Ge, with 3 S at 2.43, 2.45 and 2.47 Å. One Ge lies 0.35 Å from the sheet's middle plane, in a hollow, with 3 S at 2.40 (×2) and 2.47 Å. A site of Ge is empty. A site of S is empty. A site of Ge is empty, and around it S–S is 3.60 Å, against 3.54 Å in the perfect sheet. The sheet bends by 0.3 Å across the cell.", "Bader_charges_e": ["S -0.89", "Ge +0.87", "Ge +0.88"], "one_electron_levels_in_the_gap_eV": {"HSE06": [], "r²SCAN+rVV10 with spin–orbit coupling": []}, "nearest_atoms": ["S -1.35 -1.18 0.15", "Ge -1.31 0.86 -1.23", "Ge 1.67 0.61 -0.33", "S 2.01 -1.45 0.97", "S -1.53 2.26 0.76", "S 3.95 0.24 -0.92", "S 2.02 2.36 1.27", "Ge -3.45 -0.26 0.88", "Ge -1.49 -2.73 -1.71", "S -3.67 0.31 -1.43", "Ge 4.09 -0.40 1.39", "Ge 2.05 -2.54 -1.23", "S 0.28 4.72 -0.99", "S 0.29 -4.14 -0.95", "Ge -3.25 -4.97 1.21", "S 3.77 4.80 -0.93", "Ge 0.22 -4.97 1.32", "S -3.28 4.85 -1.14", "S -3.22 -4.27 -1.10", "Ge 5.55 2.01 -1.24", "S -5.08 -2.07 0.79", "Ge -3.21 3.99 1.10", "Ge 0.16 3.87 1.28"], "next_states_found": [{"higher_by_eV": {"HSE06": 0.06}, "net_spin_μB": 0, "structure": "One Ge lies 0.54 Å inwards and 1.18 Å sideways from a site of Ge, with 3 S at 2.38, 2.43 and 2.48 Å. One Ge lies 0.50 Å inwards and 1.15 Å sideways from a site of Ge, with 3 S at 2.38, 2.43 and 2.48 Å. A site of Ge is empty, and around it S–S is 3.43 Å, against 3.54 Å in the perfect sheet. A site of S is empty. The sheet bends by 0.2 Å across the cell."}, {"higher_by_eV": {"HSE06": 0.2}, "net_spin_μB": 0, "structure": "One Ge lies 0.79 Å inwards and 1.19 Å sideways from a site of Ge, with 3 S at 2.40 (×2) and 2.42 Å. A site of Ge is empty, and around it S–S is 3.56 Å, against 3.54 Å in the perfect sheet. A site of S is empty. The sheet bends by 0.2 Å across the cell."}]}, {"charge": -1, "method": "HSE06", "net_spin_μB": 1, "structure": "One Ge lies 0.12 Å inwards and 1.32 Å sideways from a site of S, with 3 S at 2.45 (×2) and 2.62 Å. From it, that site's other neighbours are 1 Ge at 3.06 Å. A site of Ge is empty, and around it S–S is 3.64 Å, against 3.54 Å in the perfect sheet. A site of Ge is empty, and around it S–S is 3.66 Å, against 3.54 Å in the perfect sheet. The sheet bends by 0.3 Å across the cell.", "largest_moments_μB": ["Ge 0.49", "Ge 0.16", "S 0.08"], "Bader_charges_e": ["Ge +0.80"], "one_electron_levels_in_the_gap_eV": {"HSE06": ["1.03: up, filled, 72% on Ge, 28% on S", "2.26: down, empty, 71% on Ge, 29% on S"], "r²SCAN+rVV10 with spin–orbit coupling": ["0.89: filled", "1.74: empty"]}, "charge_correction_eV": 0.65, "nearest_atoms": ["Ge 0.49 0.11 -0.91", "S 0.79 -1.92 0.45", "Ge -2.41 1.08 -0.99", "S 0.94 1.68 0.90", "S 3.04 -0.36 -1.31", "S -2.59 -2.97 1.30", "Ge 2.91 -0.90 0.98", "Ge -2.54 -3.25 -0.99", "S 2.77 4.21 -1.05", "S -0.78 4.20 -0.92", "S -4.21 -0.48 -0.69", "Ge 0.97 -3.30 -1.55", "S -2.55 1.97 1.21", "Ge -4.25 -1.38 1.57", "Ge 2.70 3.33 1.18", "Ge 4.71 1.29 -1.47"], "next_states_found": [{"higher_by_eV": {"HSE06": 0.19}, "net_spin_μB": 1, "structure": "A site of Ge is empty, and around it S–S is 3.63 Å, against 3.54 Å in the perfect sheet. A site of S is empty, and around it Ge–Ge is 3.16 Å, against 3.54 Å in the perfect sheet. The two sites are 2.41 Å apart. The sheet bends by 0.3 Å across the cell."}]}, {"charge": -2, "method": "HSE06", "net_spin_μB": 0, "structure": "A site of Ge is empty, and around it S–S is 3.65 Å, against 3.54 Å in the perfect sheet. A site of S is empty, and around it Ge–Ge is 2.91 Å, against 3.54 Å in the perfect sheet. The two sites are 2.41 Å apart. The sheet bends by 0.3 Å across the cell.", "one_electron_levels_in_the_gap_eV": {"HSE06": ["0.08: filled, 60% on S, 40% on Ge", "0.13: filled, 59% on S, 41% on Ge", "1.23: filled, 80% on Ge, 20% on S"], "r²SCAN+rVV10 with spin–orbit coupling": ["0.13 (×4): filled", "1.12 (×2): filled"]}, "charge_correction_eV": 2.61, "nearest_atoms": ["Ge -1.45 1.94 -1.14", "Ge 1.46 1.94 -1.14", "S -1.83 -2.34 1.17", "S 1.83 -2.34 1.17", "S 3.25 0.22 -0.82", "S -3.25 0.22 -0.83", "Ge -3.43 -0.69 1.40", "Ge 3.43 -0.69 1.41", "Ge -1.75 -2.70 -1.10", "Ge 1.75 -2.70 -1.10", "S -1.72 2.72 1.10", "S 1.72 2.72 1.10"], "next_states_found": [{"higher_by_eV": {"HSE06": 0.01}, "net_spin_μB": 0, "structure": "One Ge lies 0.81 Å sideways from a site of S, with 2 S at 2.46 and 2.54 Å and 1 Ge at 2.64 Å. A site of Ge is empty, and around it S–S is 3.62 Å, against 3.54 Å in the perfect sheet. A site of Ge is empty, and around it S–S is 3.95 Å, against 3.54 Å in the perfect sheet. The sheet bends by 0.5 Å across the cell."}]}], "lowest_neutral_shapes_of_the_search": [{"method": "r²SCAN+rVV10, roughly, in the small cell", "above_the_lowest_eV": 0.0, "net_spin_μB": 0, "structure": "One S lies 0.69 Å inwards and 0.86 Å sideways from a site of S, with 3 Ge at 2.40, 2.43 and 2.48 Å. One Ge lies 0.23 Å inwards and 1.01 Å sideways from a site of Ge, with 3 S at 2.43 and 2.48 (×2) Å. One Ge lies 0.25 Å from the sheet's middle plane, in a hollow, with 3 S at 2.38, 2.40 and 2.49 Å. A site of Ge is empty. A site of S is empty. A site of Ge is empty, and around it S–S is 3.61 Å, against 3.53 Å in the perfect sheet. The sheet bends by 0.2 Å across the cell."}, {"method": "r²SCAN+rVV10, roughly, in the small cell", "above_the_lowest_eV": 0.03, "net_spin_μB": 0, "structure": "One Ge lies 0.80 Å inwards and 1.18 Å sideways from a site of Ge, with 3 S at 2.41 (×2) and 2.43 Å. A site of Ge is empty, and around it S–S is 3.51 Å, against 3.53 Å in the perfect sheet. A site of S is empty."}, {"method": "r²SCAN+rVV10, roughly, in the small cell", "above_the_lowest_eV": 0.53, "net_spin_μB": 0, "structure": "A site of Ge is empty, and around it S–S is 3.54 Å, against 3.53 Å in the perfect sheet. A site of S is empty, and around it Ge–Ge is 3.83 Å, against 3.53 Å in the perfect sheet. The two sites are 2.40 Å apart. The sheet bends by 0.2 Å across the cell."}], "run_times": ["r²SCAN+rVV10 single point in our DFT code (48 atoms): 17 s on 4 vCPUs (AMD EPYC).", "r²SCAN+rVV10 rough relaxations of the search, up to eight in turn, in our DFT code, 17 runs (46 atoms): 50 to 871 s each on 4 vCPUs (AMD EPYC 9755).", "relaxations with a learned potential, and not DFT (46 atoms): 8 s on one shared H100.", "r²SCAN+rVV10 single point in our DFT code, 7 runs (98 to 100 atoms): 32 to 126 s each on 16 vCPUs (AMD EPYC, AMD EPYC 9755, Intel Xeon).", "r²SCAN+rVV10 relaxation in our DFT code, 13 runs (98 atoms): 111 to 448 s each on 16 vCPUs (AMD EPYC 9755).", "HSE06 single point in our DFT code (100 atoms): 12 s on one H200.", "HSE06 relaxation in our DFT code, 20 runs (98 atoms): 12 to 32 s each on one H100.", "HSE06 search for a lower electronic state in our DFT code, 8 runs (98 atoms): 23 to 31 s each on one H100.", "r²SCAN+rVV10 search for a lower electronic state in our DFT code, 6 runs (98 atoms): 179 to 342 s each on 16 vCPUs (AMD EPYC 9755).", "screened hybrid single point in our DFT code (100 atoms): 23 s on one H200.", "screened hybrid single point with a search for a lower electronic state in our DFT code, 5 runs (98 atoms): 31 to 68 s each on one H100.", "rev-vdW-DF2 single point in our DFT code (100 atoms): 49 s on 16 vCPUs (Intel Xeon).", "rev-vdW-DF2 relaxation with a search for a lower electronic state in our DFT code, 5 runs (98 atoms): 96 to 397 s each on 16 vCPUs (AMD EPYC 9755).", "r²SCAN+rVV10 spin–orbit single point in our DFT code (100 atoms): 9 s on one H200.", "r²SCAN+rVV10 spin–orbit single point with a search for a lower electronic state in our DFT code, 5 runs (98 atoms): 10 to 30 s each on one H100."]}